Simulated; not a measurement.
{"material": "amorphous SiO₂/largely crystalline HfO₂ with an oxide layer of 75% Sn and 25% Sc", "family": "dipole layers between amorphous silica and largely crystalline hafnia", "design": {"dopant": "Sc", "codopant": "Sn", "share": 75}, "added_cations_1e14_per_cm2": {"Sc": 1.81, "Sn": 5.44}, "method": "Learned potentials made this structure. NEP89 quenched the two films, and PET-MAD relaxed them, and then, with every mass set to 25 u, melted the middle of the stack at 5000 K, held it at 3200 K for 4.5 ps, cooled it to 1400 K in 9 ps and then to 100 K, and relaxed it. r²SCAN at 500 eV (PAW, Γ point, dipole correction) then relaxed it for up to 12 steps, towards 0.12 eV/Å. Atoms tagged 0 stayed where the potentials put them, and those tagged 2 moved as one body. The undoped stacks' and crystalline oxides' values were calculated beforehand in the DFT code, with the same PAW files. A threshold shift is the vacuum step of a blank, which is the same stack with a layer of HfO₂, less this stack's.", "check_against_measurements": "This method missed its check: for six elements, differences between mean shifts were 0.32 V off, where 0.25 was allowed and predicting no change gives 0.44. That supports a large change's direction, and not its size. The other quantities are unchecked. Measured with Sc alone, in other stacks: −0.05 V for a whole film of its oxide, with fixed charge taken out (Adachi et al., ECS Transactions 11(4), 157, 2007). No measured shift was compared for Sn.", "limits": "There is no silicon channel, gate metal or fixed charge, and the layer was put at the interface by hand. The potentials have no explicit long-range electrostatics. PET-MAD's energies favour large dipoles more than r²SCAN's do, so it probably exaggerates differences between layers. The slab's free faces can set its gap. The melt's height is fixed by an assumed volume for each oxide, which the added thickness mostly repeats.", "note": "This is one small glass. Its step scatters from glass to glass by 0.6 to 1.2 V, depending on the layer, so only the mean of many is a prediction. A state's shares are as the DFT code divides it among the atoms, and another division would give other shares.", "zero_of_the_shifts": "The blank only adds HfO₂ to HfO₂, which should shift nothing, yet its vacuum step lies 0.26 ± 0.05 V from that of the stack with no layer, for an unknown cause. So the zero of these shifts is unsure by about that much, and those from the blank were mostly more negative than the measured ones. This layer's mean shift is negative from the blank and positive from the stack with no layer, so the calculation doesn't show which way it moves a threshold.", "threshold_shift_of_all_cells_V": {"mean": -0.063, "standard_error": 0.071, "cells": 120, "mean_from_the_stack_with_no_layer": 0.221}, "r2SCAN": {"vacuum_step_hafnia_less_silica_eV": -1.459, "slab_gap_eV": 2.998, "highest_filled_state_shares": {"Si": 0.0, "O": 0.96, "Hf": 0.02, "Sn": 0.02, "Sc": 0.0}, "lowest_empty_state_shares": {"Si": 0.04, "O": 0.59, "Hf": 0.02, "Sn": 0.32, "Sc": 0.03}, "threshold_shift_V": -0.067, "largest_force_left_eV_per_angstrom": 0.081, "dopants": {"Sc": {"effective_coordination_number": 4.73, "oxygen_bond_angstrom": 2.071, "share_of_its_oxygens_on_Si": 0.2, "share_of_its_oxygens_on_Hf": 0.7}, "Sn": {"effective_coordination_number": 4.87, "oxygen_bond_angstrom": 2.027, "share_of_its_oxygens_on_Si": 0.44, "share_of_its_oxygens_on_Hf": 0.44}}, "Si_O_Si_bridges": 42, "oxygens_on_one_Si": 12, "O_O_bonds": 0}, "structure_from_the_learned_potentials": {"cell_angstrom": [10.5, 10.5, 29.0], "elements": "Si Si O O Si O Si O Si Si O O O O O O Si O O Si O O Si O O O O O Si O O O O Si O O Si Si O O Si O Si Si O O Si Si O O O O O O Si O O O O O O O Si O O Si O Si Si O O Si O O O Hf Hf O Hf Hf O Hf Hf O O O O O O Hf O O O O O O O O O Hf Hf O O O Hf Hf O O O Hf O O O O Hf O Hf O O Hf Hf O Hf Hf Hf Hf O O O O O Hf O Hf O O O O O Hf O O O Hf O O O O O Sn Sc Sn O Sn O O O Sn O O Sc Sn O Sn O O O", "tags": "10101111000111100010000110110000000110011110001110101001110001100001000111221222111212212211122122212112111212222121112212112121112222112121112211111111111111111111111", "positions_angstrom": [[0.619, 4.11, 12.918], [3.743, 7.962, 6.08], [0.171, 10.401, 12.693], [6.683, 7.696, 7.975], [10.237, 8.825, 12.585], [1.268, 7.733, 9.462], [5.65, 9.693, 12.096], [2.726, 5.621, 9.138], [7.82, 4.75, 7.133], [2.595, 2.684, 7.409], [5.491, 1.182, 6.246], [2.283, 1.427, 12.299], [6.832, 3.845, 11.405], [4.354, 0.028, 12.6], [5.875, 9.936, 10.478], [7.615, 5.301, 8.651], [2.109, 6.927, 8.389], [10.08, 1.79, 8.246], [6.148, 6.68, 10.41], [6.416, 6.373, 8.859], [4.412, 10.348, 8.208], [3.906, 3.559, 7.729], [4.159, 0.345, 6.672], [6.887, 10.204, 12.937], [5.27, 8.123, 12.387], [9.396, 4.462, 6.97], [4.536, 2.764, 12.469], [4.15, 1.323, 10.354], [6.806, 7.455, 6.363], [1.114, 6.364, 7.257], [6.284, 1.548, 8.743], [2.072, 2.208, 8.846], [2.573, 7.153, 5.228], [4.028, 4.717, 8.85], [5.128, 5.672, 8.197], [8.754, 0.926, 14.837], [10.494, 8.724, 9.378], [6.64, 1.864, 7.177], [7.368, 5.939, 6.108], [4.85, 5.408, 12.379], [0.687, 1.327, 12.228], [2.039, 4.444, 12.163], [7.201, 4.096, 15.691], [9.496, 8.738, 6.435], [3.752, 9.564, 5.78], [1.523, 3.654, 6.736], [3.822, 1.391, 11.935], [0.735, 1.32, 9.245], [4.525, 4.036, 10.195], [0.493, 5.216, 5.04], [7.252, 6.425, 12.816], [6.892, 3.44, 6.9], [1.067, 4.664, 14.389], [9.544, 8.254, 7.996], [1.056, 6.641, 5.665], [9.92, 8.616, 10.93], [0.708, 10.188, 9.146], [9.821, 4.869, 12.311], [3.296, 7.754, 7.644], [2.926, 1.389, 6.519], [8.011, 1.134, 6.78], [0.155, 2.563, 13.129], [5.245, 3.923, 11.603], [10.473, 7.84, 5.483], [5.292, 7.533, 5.748], [9.605, 1.288, 6.752], [10.063, 10.273, 6.37], [5.223, 0.519, 9.444], [0.107, 3.94, 6.032], [7.954, 8.522, 5.893], [10.096, 2.412, 5.643], [5.914, 6.714, 12.002], [0.488, 2.355, 20.153], [8.688, 9.378, 16.488], [1.882, 4.086, 22.143], [8.601, 0.585, 23.525], [7.017, 2.324, 18.555], [4.6, 7.591, 21.949], [3.354, 0.587, 23.534], [6.015, 2.337, 22.424], [8.434, 9.4, 19.646], [1.924, 9.479, 17.962], [1.674, 2.25, 18.468], [9.852, 4.09, 21.939], [8.44, 2.336, 20.098], [9.851, 0.588, 21.943], [4.65, 2.341, 23.901], [5.638, 9.308, 20.368], [4.6, 0.591, 21.947], [0.768, 5.837, 22.425], [0.932, 7.724, 18.505], [2.96, 3.83, 18.024], [0.464, 4.271, 18.246], [9.849, 7.589, 21.94], [1.881, 7.589, 22.144], [3.02, 0.739, 18.1], [9.899, 2.34, 23.899], [7.459, 9.338, 23.948], [7.458, 5.833, 23.954], [7.288, 9.262, 17.906], [6.015, 9.337, 22.427], [0.573, 2.291, 16.563], [5.553, 4.129, 18.509], [2.208, 2.338, 23.96], [9.767, 7.659, 19.79], [9.575, 0.564, 19.846], [3.151, 2.26, 20.055], [2.209, 9.338, 23.959], [0.376, 9.393, 20.376], [3.353, 7.588, 23.536], [7.13, 0.587, 22.133], [4.6, 4.095, 21.949], [1.88, 0.588, 22.146], [5.78, 7.685, 18.17], [0.768, 2.337, 22.428], [5.693, 2.291, 20.237], [7.129, 5.874, 18.675], [5.855, 5.952, 20.296], [9.9, 9.334, 23.899], [8.604, 7.584, 23.526], [9.587, 4.124, 19.843], [7.457, 2.335, 23.948], [4.449, 0.485, 19.721], [4.571, 7.594, 19.868], [0.767, 9.337, 22.428], [1.796, 5.875, 18.39], [7.131, 4.088, 22.134], [1.049, 6.212, 16.402], [8.356, 7.392, 18.2], [3.285, 9.102, 19.453], [7.127, 7.585, 22.141], [3.353, 4.087, 23.535], [9.899, 5.835, 23.896], [8.603, 4.085, 23.524], [0.544, 5.837, 20.227], [8.479, 0.975, 17.96], [4.65, 5.838, 23.911], [6.543, 2.877, 16.546], [2.207, 5.838, 23.955], [4.168, 3.962, 19.954], [3.263, 5.864, 19.869], [8.532, 5.868, 20.153], [4.652, 9.34, 23.905], [6.013, 5.835, 22.432], [5.946, 0.462, 18.349], [3.722, 6.171, 17.276], [6.789, 3.827, 14.14], [0.45, 0.422, 18.288], [6.333, 5.43, 16.304], [3.084, 5.106, 13.744], [0.127, 4.282, 16.156], [7.779, 9.686, 14.621], [8.779, 4.429, 15.586], [1.565, 7.823, 15.211], [3.831, 3.857, 15.047], [0.843, 9.569, 16.071], [0.254, 1.707, 10.723], [4.542, 4.393, 16.778], [3.073, 8.612, 16.505], [8.152, 4.139, 18.331], [4.757, 7.61, 16.208], [9.9, 0.59, 16.402], [0.964, 7.946, 13.274], [7.982, 4.602, 12.824], [3.334, 6.891, 14.544], [8.987, 8.54, 13.542], [6.28, 8.923, 15.816]]}, "structure_after_r2SCAN": {"cell_angstrom": [10.5, 10.5, 29.0], "elements": "Si Si O O Si O Si O Si Si O O O O O O Si O O Si O O Si O O O O O Si O O O O Si O O Si Si O O Si O Si Si O O Si Si O O O O O O Si O O O O O O O Si O O Si O Si Si O O Si O O O Hf Hf O Hf Hf O Hf Hf O O O O O O Hf O O O O O O O O O Hf Hf O O O Hf Hf O O O Hf O O O O Hf O Hf O O Hf Hf O Hf Hf Hf Hf O O O O O Hf O Hf O O O O O Hf O O O Hf O O O O O Sn Sc Sn O Sn O O O Sn O O Sc Sn O Sn O O O", "tags": "10101111000111100010000110110000000110011110001110101001110001100001000111221222111212212211122122212112111212222121112212112121112222112121112211111111111111111111111", "positions_angstrom": [[0.712, 4.295, 12.8], [3.743, 7.962, 6.08], [0.205, 10.554, 12.667], [6.683, 7.696, 7.975], [10.311, 8.97, 12.528], [1.271, 7.75, 9.456], [5.732, 9.774, 12.063], [2.724, 5.619, 9.134], [7.82, 4.75, 7.133], [2.595, 2.684, 7.409], [5.491, 1.182, 6.246], [2.369, 1.512, 12.313], [6.913, 3.996, 11.344], [4.486, 0.144, 12.626], [5.883, 9.956, 10.442], [7.615, 5.301, 8.651], [2.109, 6.927, 8.389], [10.08, 1.79, 8.246], [6.154, 6.768, 10.381], [6.416, 6.373, 8.859], [4.412, 10.348, 8.208], [3.906, 3.559, 7.729], [4.159, 0.345, 6.672], [7.044, 10.279, 12.785], [5.34, 8.219, 12.399], [9.396, 4.462, 6.97], [4.65, 2.843, 12.452], [4.169, 1.359, 10.354], [6.806, 7.455, 6.363], [1.114, 6.364, 7.257], [6.284, 1.548, 8.743], [2.072, 2.208, 8.846], [2.573, 7.153, 5.228], [4.028, 4.717, 8.85], [5.128, 5.672, 8.197], [8.833, 1.208, 14.652], [10.509, 8.752, 9.357], [6.64, 1.864, 7.177], [7.368, 5.939, 6.108], [4.923, 5.53, 12.343], [0.77, 1.466, 12.213], [2.137, 4.628, 12.064], [7.241, 4.423, 15.516], [9.496, 8.738, 6.435], [3.752, 9.564, 5.78], [1.523, 3.654, 6.736], [3.91, 1.483, 11.944], [0.742, 1.334, 9.239], [4.561, 4.078, 10.202], [0.493, 5.216, 5.04], [7.366, 6.58, 12.724], [6.892, 3.44, 6.9], [1.121, 4.931, 14.254], [9.544, 8.254, 7.996], [1.056, 6.641, 5.665], [9.942, 8.709, 10.91], [0.734, 10.207, 9.128], [9.904, 4.995, 12.144], [3.296, 7.754, 7.644], [2.926, 1.389, 6.519], [8.011, 1.134, 6.78], [0.285, 2.748, 13.075], [5.33, 4.023, 11.592], [10.473, 7.84, 5.483], [5.292, 7.533, 5.748], [9.605, 1.288, 6.752], [10.063, 10.273, 6.37], [5.214, 0.538, 9.435], [0.107, 3.94, 6.032], [7.954, 8.522, 5.893], [10.096, 2.412, 5.643], [5.985, 6.822, 11.97], [0.556, 2.714, 19.971], [8.816, 9.727, 16.382], [1.942, 4.463, 21.965], [8.661, 0.962, 23.347], [7.095, 2.689, 18.391], [4.66, 7.968, 21.772], [3.415, 0.964, 23.357], [6.076, 2.714, 22.246], [8.514, 9.775, 19.487], [2.002, 9.844, 17.797], [1.758, 2.616, 18.303], [9.912, 4.466, 21.761], [8.506, 2.721, 19.925], [9.911, 0.965, 21.765], [4.711, 2.718, 23.723], [5.711, 9.676, 20.186], [4.66, 0.968, 21.769], [0.828, 6.214, 22.247], [1.002, 8.088, 18.324], [3.044, 4.19, 17.852], [0.556, 4.632, 18.086], [9.909, 7.966, 21.762], [1.941, 7.966, 21.967], [3.098, 1.103, 17.947], [9.959, 2.717, 23.721], [7.519, 9.715, 23.771], [7.518, 6.21, 23.776], [7.366, 9.622, 17.757], [6.075, 9.714, 22.249], [0.612, 2.67, 16.397], [5.647, 4.507, 18.342], [2.268, 2.715, 23.782], [9.844, 8.033, 19.615], [9.655, 0.94, 19.669], [3.208, 2.644, 19.894], [2.269, 9.715, 23.781], [0.462, 9.773, 20.183], [3.413, 7.965, 23.359], [7.19, 0.964, 21.955], [4.661, 4.472, 21.771], [1.94, 0.965, 21.969], [5.861, 8.044, 18.002], [0.828, 2.714, 22.25], [5.754, 2.67, 20.059], [7.212, 6.238, 18.509], [5.925, 6.319, 20.119], [9.96, 9.711, 23.721], [8.664, 7.961, 23.348], [9.662, 4.495, 19.666], [7.517, 2.712, 23.77], [4.523, 0.848, 19.551], [4.642, 7.956, 19.698], [0.827, 9.714, 22.25], [1.868, 6.237, 18.225], [7.191, 4.464, 21.956], [1.132, 6.542, 16.242], [8.436, 7.76, 18.04], [3.369, 9.46, 19.272], [7.187, 7.962, 21.963], [3.413, 4.464, 23.358], [9.959, 6.212, 23.718], [8.664, 4.462, 23.346], [0.61, 6.216, 20.049], [8.565, 1.353, 17.786], [4.71, 6.215, 23.733], [6.62, 3.221, 16.41], [2.267, 6.215, 23.778], [4.247, 4.331, 19.785], [3.335, 6.232, 19.7], [8.599, 6.229, 19.981], [4.712, 9.717, 23.727], [6.073, 6.212, 22.254], [6.03, 0.834, 18.194], [3.816, 6.529, 17.132], [6.776, 4.071, 14.003], [0.531, 0.791, 18.099], [6.411, 5.779, 16.119], [3.127, 5.4, 13.625], [0.143, 4.643, 16.01], [7.926, 9.925, 14.504], [8.817, 4.757, 15.276], [1.673, 8.151, 15.085], [3.905, 4.174, 14.924], [0.959, 9.936, 15.886], [0.308, 1.786, 10.708], [4.617, 4.755, 16.625], [3.165, 8.947, 16.36], [8.267, 4.52, 18.118], [4.864, 7.948, 16.061], [9.984, 0.947, 16.227], [1.09, 8.132, 13.158], [8.091, 4.756, 12.748], [3.412, 7.18, 14.411], [9.122, 8.661, 13.56], [6.404, 9.256, 15.71]]}, "run_times": ["melt and quench of 2 cells with the learned potential PET-MAD, 64 runs (167 atoms): 2,119 to 5,516 s each on 4 vCPUs (AMD EPYC, Intel Xeon).", "r²SCAN relaxation, 127 runs (167 atoms): 116 to 1,240 s each on 16 vCPUs (AMD EPYC, Intel Xeon).", "HSE06 single point, 4 runs (167 atoms): 439 to 842 s each on 16 vCPUs (AMD EPYC, Intel Xeon)."]}